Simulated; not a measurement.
{"formula": "BaCaAg2As2", "space_group": "P-3m1", "property": "large polarons", "method": {"name": "r²SCAN+rVV10, by Fröhlich's model and Feynman's solution of it, from the band masses, the Born charges and the vibrations at Γ, with the response to a field in r²SCAN", "program": "dft", "known_error": "In our tests on six simple semiconductors and halides, the electrons' coupling lay within 20% of the value that follows from measurements in five (listed by Devreese, arXiv:cond-mat/0004497) and was half of it in CuCl (whose measured phonon we took from memory), and holes, edges of d or f bands and compounds of Pb, Bi or Po weren't tested."}, "notes": ["Spin–orbit coupling is left out. Where an edge is made of the levels of As, other than s levels, it can change that carrier's mass severalfold, and the other values change with the mass.", "Masses are in electron masses, at the polar phonons' energy from each band edge, and α is the Fröhlich coupling. The model leaves out short-range forces, which can trap a carrier whatever its α."], "caution": "Some of these results are doubtful; see the notes after them.", "structure": {"cell": {"a": 4.533, "c": 8.227}, "sites": [["Ba", "1a", 0, 0, 0], ["Ca", "1b", 0, 0, 0.5], ["Ag", "2d", "1/3", "2/3", 0.2897], ["As", "2d", "1/3", "2/3", 0.7307]], "relaxed_in": "r²SCAN+rVV10", "starting_structure": "a calculated one from the Alexandria database"}, "values": {"electron_frohlich_coupling": 0.326, "electron_polaron_binding_meV": 4.8, "electron_polaron_mass_m_e": 0.043, "hole_frohlich_coupling": 0.544, "hole_polaron_binding_meV": 8.1, "hole_polaron_mass_m_e": 0.17, "mean_longitudinal_polar_phonon_meV": 15}, "ground_state": {"method": "r²SCAN+rVV10", "program": "dft", "energy_above_hull_meV_per_atom": 18, "magnetic_order": "none"}, "notes_on_the_results": {"notes": ["ε∞ is 13.74 and ε₀ is 35.3, and 1/ε∞ − 1/ε₀, as a mean over directions, is 0.0430. The longitudinal polar modes that screen most lie between 7 and 26 meV. One mean stands for them only roughly.", "Electrons, at Γ: the conductivity mass is 0.040, and α uses ⟨√m⟩² = 0.047. Summed over the polar modes, α is 0.33, and with a mean phonon of 15 meV the length √(ħ/2mω) is 74.1 Å. The polaron is bound by 4.8 meV, and its mass is 0.043. With the band's anisotropy, the coupling is taken to add to the polaron's mass as α = 0.36 would in a round band. By direction and band, the masses run from about 0.029 to 0.20 or more, so one mass stands for them only roughly. Another valley at M, 0.07 eV further from the gap, is left out.", "Holes, at Γ: the conductivity mass is 0.15, and α uses ⟨√m⟩² = 0.14, over 2 bands. Summed over the polar modes, α is 0.54, and with a mean phonon of 15 meV the length √(ħ/2mω) is 43.6 Å. The polaron is bound by 8.1 meV, and its mass is 0.17. With the band's anisotropy, the coupling is taken to add to the polaron's mass as α = 0.60 would in a round band. By direction and band, the masses run from about 0.026 to 0.51 or more, so one mass stands for them only roughly.", "With so narrow a calculated gap, ε∞ and a light band's mass can be far off, and the polarons' values with them.", "The remaining notes are on the crystal's structure and ground state.", "In r²SCAN+rVV10, a gap as narrow as this crystal's is often half the real one, or less."]}, "run_times": {"this_property": ["r²SCAN+rVV10 finite-difference Γ-point phonons with their ground state, 2 runs (6 atoms): 27 s (320 k-points) and 75 s (1,352 k-points) on 16 vCPUs (AMD EPYC).", "r²SCAN DFPT permittivity and Born charges with their ground state (6 atoms, 320 k-points, further k-points of its own for the field's response): 71 s on 16 vCPUs (AMD EPYC).", "r²SCAN+rVV10 single point with band energies, 4 runs (6 atoms, 196 k-points): from 8 s (bands at 13 k-points) to 14 s (bands at 56 k-points) on 4 vCPUs (AMD EPYC), summing to 43 s.", "Together these used 49 vCPU-minutes."]}}